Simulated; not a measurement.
{"formula": "EuPo", "space_group": "Fm-3m", "property": "optical response and colour of a metal", "method": {"name": "r²SCAN+rVV10", "program": "dft", "known_error": "In our tests on 21 metals, its reflectance near 633 nm missed the measured one by 4 percentage points in the median, but by 19 to 28 in copper, TiN and AuAl₂, and in an earlier test by 38 in VN."}, "notes": ["The spectrum is that of independent particles, without local fields or spin–orbit coupling. The free electrons' damping isn't calculated, but taken as 0.1 eV. The transitions between bands are smeared by 0.1 eV, and their lifetimes, which would smooth peaks and dips, are left out.", "A reflectance is a flat surface's at normal incidence, and the colour is that of its mirror reflection in daylight. They and ε are means over polarisations. The film is free-standing and has that mean ε, and the sunlight is AM1.5G. The sphere is far smaller than the wavelength, and a value for a range is a mean over photon energy.", "These are the figures of the magnetic order that is given, and can change much with that order. The plasma energy and colour can be far off if the moments are false. r²SCAN+rVV10 misplaces the f levels of Eu, so the transitions from or to them are unreliable.", "The remaining notes are on the crystal's structure and ground state.", "Nearly all the compounds of Po from which the hull is built are copies of like elements' compounds, so a missing competing phase is likelier than usual.", "r²SCAN puts Eu's filled 4f levels too high, which narrows the gap of a compound of divalent Eu or closes it, and its volume can be 5% too small."], "caution": "Some of these results are doubtful; see the notes after them.", "values": {"unscreened_plasma_energy_of_free_electrons_eV": null, "lowest_plasmon_eV": null, "interband_onset_eV": null, "reflectance_percent": {"450 nm": 30, "550 nm": 24, "633 nm": 22, "650 nm": 22}, "permittivity_at_633_nm": {"ε1": 7.3, "ε2": 1.8}, "interband_ε2": {"0.5 eV": 6.7, "0.75 eV": 4.7, "1 eV": 3.9, "1.25 eV": 3.8, "1.5 eV": 2.8, "2 eV": 1.8, "3 eV": 6.3, "5 eV": 9.3}, "colour_CIELAB": {"L*": 56, "a*": 0, "b*": -9, "C*": 9}, "sunlight_absorbed_by_an_opaque_piece_percent": 75, "daylight_through_a_10_nm_film_percent": 72, "absorption_of_a_small_sphere_in_water_um2_per_um3": {"400 to 700 nm": 4.6, "700 to 1350 nm": 4.1}, "mean_interband_ε2_from_800_to_2500_nm": 4.2}, "structure": {"cell": {"a": 6.67}, "sites": [["Eu", "4a", 0, 0, 0], ["Po", "4b", 0.5, 0.5, 0.5]], "relaxed_in": "r²SCAN+rVV10", "starting_structure": "a measured one from the Crystallography Open Database"}, "ground_state": {"method": "r²SCAN+rVV10", "program": "dft", "energy_above_hull_meV_per_atom": 0, "magnetic_order": "ferromagnetic"}, "notes_on_the_results": {"notes": ["In this method it is a semimetal, whose few free carriers depend on how the Fermi level is smeared. Their plasma energy comes out about 0.9 eV, which is too rough to count as a value, and the plasmon gets none either.", "Up to 8 eV, the mean ε₂ of the transitions between bands has a local peak of 10 at 5.3 eV. It is already over 1 at 0.3 eV, the lowest energy that is looked at, so no onset is given.", "Between 0.5 and 5 eV, a small sphere of it in water absorbs with its most prominent peak at 1.36 eV, where its cross-section for each volume is 4.7 μm² per μm³ and ε is 6.2 + 3.4i. By 5 eV that cross-section has risen further, to 36. The sphere's plasmon needs ε₁ near −3.5 and a small ε₂.", "The remaining notes are on the crystal's structure and ground state.", "Spin–orbit coupling takes the ground state's density of states at the Fermi level from 0.13 to 0.35 per eV per atom.", "r²SCAN+rVV10 can choose the wrong magnetic order in a metal."]}, "run_times": {"this_property": ["r²SCAN+rVV10 single point with independent-particle optics (2 atoms, 14×14×14 k-mesh, 33 empty bands, spin-polarised): 5.8 min on 4 vCPUs (AMD EPYC)."]}}